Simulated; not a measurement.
{"formula": "NaNbO3", "space_group": "R3c", "property": "Bader charges", "method": {"name": "r²SCAN, with Bader's analysis of the density", "program": "our DFT code", "known_error": "In our tests on over 100 crystals, our DFT code's and VASP's mean charges of an element differed by 0.01 e in the median, and by about 0.3 e at most, in perchlorates, where our DFT code's match a calculation with all the electrons."}, "notes": ["A Bader charge is not an oxidation state: in a salt it's usually smaller, and in an alloy it also counts how the atoms share the space.", "Our own script averages the atoms' charges, and gives any maximum of the density on a bond between two like atoms of a non-metal or metalloid to those atoms.", "The remaining notes are on the crystal's structure and ground state.", "In a wide-gap oxide of Ti, V, Nb, Ta, Mo or W, the gap in r²SCAN is typically 0 to 15% below the measured edge of absorption, by our tests."], "structure": {"cell": {"a": 5.488, "c": 13.77}, "sites": [["Na", "6a", 0, 0, 0], ["Nb", "6a", 0, 0, 0.2396], ["O", "18b", 0.0988, 0.3366, 0.3066]], "relaxed_in": "r²SCAN", "starting_structure": "a measured one from the Crystallography Open Database"}, "values": {"mean_charges_e": {"Na": 0.89, "Nb": 2.87, "O": -1.25}, "mean_basin_volumes_Å3": {"Na": 8.1, "Nb": 9.1, "O": 14.2}}, "ground_state": {"method": "r²SCAN", "program": "our DFT code", "energy_above_hull_meV_per_atom": 0, "magnetic_order": "none"}, "run_times": {"this_property": ["Our DFT code, r²SCAN single point with Bader charges (10 atoms, 7×7×7 k-mesh): 12 s on 4 vCPUs (AMD EPYC)."]}}